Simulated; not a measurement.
{"material": "amorphous Sn₆₁In₃₉ oxide", "family": "amorphous oxide semiconductors", "design": {"base": "In", "second": "Sn", "second_percent": 61, "third": null, "third_percent": 0, "fourth": null, "fourth_percent": 0}, "nominal_atomic_percent": {"In": 13.9, "O": 64.35, "Sn": 21.75}, "method": "One cell of this glass, which learned potentials quenched from the melt and DFT then relaxed. One cell's values scatter about the glass's. Springs kept the hot anions from pairing. So fast a quench leaves more disorder than a real glass has, and the composition may really crystallise or unmix. VASP then calculated the cells in r²SCAN+rVV10 at one k-point, without spin. A cell counts as relaxed if no force is over 0.15 eV/Å. A learned potential proposes how the ions follow a strain or a field, and directions in which it slides are pinned. That can leave one cell's modulus a fifth too high. The moduli are Voigt's averages, an upper bound. Neighbours are counted within 1.32 times the cation's usual distance to its three nearest anions, and their means are over the cations. The mean bond length averages each kind of bond's median. The formation energy is from the elements' crystals and molecules, whose runs had their own cutoff and k-meshes, with no correction. The electrons' responses are plain r²SCAN's. ε∞ is from our DFT code, by perturbation theory on a 3×3×3 mesh, with the cells as VASP had relaxed them. The ions' part of κ is VASP's, with Born charges from a finite field at one k-point. The spectrum is VASP's, of independent electrons on a 3×3×3 mesh, with the empty bands raised by HSE06's shift. Tauc's line is fitted where α is 30,000 to 200,000 per cm, and no gap is given where it ends well below the cells' lowest transitions. The index is at 633 nm, from our DFT code's ε∞, with that spectrum's dispersion.", "check_against_measurements": {"summary": "Against measurements on dense films and bulk glasses of oxides and oxynitrides, this method's mean error, and its root-mean-square error in a change, were: density 1% low and 5% (45 cases); Young's modulus 18% low and 21% (29 cases); index 1% high and 3% (34 cases); dielectric constant κ 3% low and 37% (76 cases); Tauc gap 13% low and 23% (31 cases, and 1 with no value). Over amorphous materials of all sorts, they were 1% high and 2% for 50 bond lengths, and 1% high and 13% for 53 coordination numbers. No formation energy or thermal conductivity was compared. Those cases had ε∞ from VASP's finite field at one k-point, so the index and κ with our DFT code's ε∞ haven't been compared with measurements.", "properties": {"density": {"bar": "met", "least_change_taken_as_resolved": "12%"}, "Young's modulus": {"bar": "missed, with an error in a change of 21% (23% among films), against a bar of 11% and 64% for predicting no change", "least_change_taken_as_resolved": "26%"}, "refractive index": {"bar": "missed, with an error in a change of 4.1% among films, against a bar of 3.5% and 19% for predicting no change", "least_change_taken_as_resolved": "7%"}, "dielectric constant κ": {"bar": "missed, with an error in a change of 37% (45% among films), against a bar of 15% and 90% for predicting no change", "least_change_taken_as_resolved": "57%"}, "mean bond length": {"bar": "missed, with an error in a change of 2.7% among films, against a bar of 2% and 22% for predicting no change", "least_change_taken_as_resolved": "4%"}, "mean coordination number": {"bar": "missed, with an error in a change of 13% (15% among films), against a bar of 10% and 69% for predicting no change", "least_change_taken_as_resolved": "17%"}}}, "atoms_in_the_cell": {"In": 14, "O": 65, "Sn": 22}, "density_g_per_cm3": 6.872, "youngs_modulus_gpa": 139.71, "mean_coordination": 6.028, "mean_bond_length_angstrom": 2.105, "formation_energy_ev_per_atom": -1.786, "static_dielectric_constant": 20.697, "refractive_index": 2.189, "tauc_gap_ev": 2.043, "bulk_modulus_gpa": 128.693, "shear_modulus_gpa": 52.958, "electronic_dielectric_constant": 4.505, "hse06_gap_between_levels_at_gamma_ev": 1.863, "failures": [], "structure_from_the_learned_potential": {"cubic_cell_side_angstrom": 10.867, "positions_angstrom": {"In": [[5.766, 8.074, 8.347], [0.207, 5.837, 1.194], [9.654, 9.058, 1.882], [4.345, 2.181, 4.31], [0.327, 3.268, 9.509], [0.142, 7.312, 4.213], [8.611, 0.777, 10.614], [7.478, 3.719, 8.738], [8.302, 9.81, 4.638], [2.989, 8.327, 0.855], [5.15, 5.592, 6.168], [3.524, 2.941, 1.011], [6.39, 8.813, 0.828], [1.664, 0.187, 8.07]], "O": [[5.482, 10.21, 8.157], [1.434, 6.62, 7.611], [6.094, 1.909, 8.893], [9.089, 5.619, 0.46], [1.213, 3.293, 5.324], [1.249, 5.71, 3.086], [7.106, 8.121, 4.068], [2.656, 4.244, 7.905], [8.245, 0.257, 8.641], [3.409, 1.267, 8.697], [9.178, 8.354, 6.025], [9.367, 6.985, 2.911], [0.943, 0.554, 5.889], [6.541, 0.129, 0.268], [2.596, 3.358, 2.948], [6.527, 10.39, 5.841], [4.194, 3.928, 10.107], [4.672, 9.101, 10.51], [6.392, 6.848, 9.975], [5.337, 6.221, 4.127], [4.411, 8.554, 5.526], [5.011, 1.996, 2.362], [8.133, 1.872, 1.507], [2.083, 9.895, 2.151], [0.164, 9.55, 8.156], [5.391, 9.763, 2.474], [7.741, 5.226, 5.199], [6.58, 6.99, 6.724], [7.993, 2.712, 6.751], [7.657, 4.314, 2.843], [10.657, 3.851, 7.48], [2.964, 9.65, 7.308], [8.059, 10.351, 2.66], [3.618, 0.884, 0.541], [3.753, 6.428, 0.004], [7.936, 8.346, 8.441], [10.381, 5.967, 5.704], [3.506, 7.414, 2.709], [4.954, 1.634, 6.471], [1.804, 10.303, 10.135], [10.399, 3.87, 1.906], [2.17, 7.86, 9.797], [8.473, 5.511, 8.359], [6.346, 6.838, 1.724], [1.417, 2.404, 0.269], [5.698, 4.275, 7.668], [0.492, 7.947, 1.072], [6.756, 1.736, 4.252], [1.609, 8.59, 5.008], [2.677, 6.034, 5.383], [10.248, 7.298, 9.349], [9.028, 0.293, 6.199], [0.119, 1.499, 8.327], [9.756, 2.626, 4.547], [4.064, 6.863, 7.789], [3.418, 0.271, 4.608], [10.338, 10.549, 0.395], [1.147, 5.045, 10.306], [10.442, 9.478, 3.765], [8.356, 8.551, 0.331], [4.495, 4.635, 1.912], [6.861, 4.155, 10.779], [4.286, 4.091, 4.933], [0.871, 1.178, 2.883], [9.119, 2.879, 10.063]], "Sn": [[9.187, 9.651, 7.605], [10.488, 2.027, 6.404], [2.686, 7.804, 6.509], [4.781, 0.21, 9.93], [0.442, 8.778, 10.019], [3.38, 5.361, 3.458], [1.439, 10.46, 4.124], [8.518, 3.771, 1.046], [5.094, 8.198, 3.691], [2.626, 5.969, 9.245], [1.175, 4.947, 6.482], [6.562, 0.798, 2.321], [7.888, 3.28, 4.661], [0.641, 3.144, 3.379], [8.547, 6.51, 6.629], [4.308, 2.998, 8.268], [6.953, 0.988, 7.186], [5.426, 5.474, 0.361], [4.477, 10.478, 6.243], [1.504, 0.529, 0.918], [8.436, 6.925, 9.92], [7.477, 6.283, 3.337]]}}, "structure_relaxed_by_dft": {"cubic_cell_side_angstrom": 10.831, "positions_angstrom": {"In": [[5.738, 8.054, 8.333], [0.204, 5.817, 1.189], [9.633, 9.023, 1.867], [4.303, 2.176, 4.285], [0.326, 3.256, 9.472], [0.146, 7.284, 4.204], [8.594, 0.774, 10.58], [7.456, 3.703, 8.711], [8.284, 9.787, 4.61], [2.982, 8.306, 0.853], [5.136, 5.584, 6.148], [3.511, 2.936, 1.001], [6.374, 8.8, 0.822], [1.656, 0.193, 8.039]], "O": [[5.474, 10.186, 8.119], [1.411, 6.59, 7.597], [6.059, 1.901, 8.879], [9.046, 5.603, 0.466], [1.221, 3.274, 5.308], [1.242, 5.665, 3.086], [7.087, 8.103, 4.059], [2.626, 4.212, 7.876], [8.213, 0.253, 8.609], [3.388, 1.268, 8.664], [9.161, 8.326, 5.997], [9.341, 6.958, 2.894], [0.951, 0.562, 5.87], [6.52, 0.142, 0.256], [2.594, 3.327, 2.94], [6.509, 10.35, 5.81], [4.161, 3.94, 10.055], [4.661, 9.074, 10.452], [6.369, 6.813, 9.935], [5.336, 6.196, 4.106], [4.392, 8.512, 5.513], [5.006, 2.011, 2.349], [8.119, 1.856, 1.518], [2.086, 9.864, 2.155], [0.183, 9.497, 8.104], [5.35, 9.743, 2.466], [7.71, 5.213, 5.188], [6.557, 6.985, 6.707], [7.965, 2.699, 6.732], [7.619, 4.297, 2.829], [10.6, 3.833, 7.452], [2.966, 9.615, 7.3], [8.016, 10.289, 2.62], [3.611, 0.882, 0.541], [3.74, 6.417, 0.022], [7.919, 8.323, 8.416], [10.339, 5.935, 5.677], [3.478, 7.391, 2.713], [4.926, 1.635, 6.447], [1.809, 10.271, 10.101], [10.354, 3.859, 1.899], [2.179, 7.835, 9.743], [8.449, 5.492, 8.334], [6.327, 6.827, 1.715], [1.407, 2.4, 0.269], [5.689, 4.263, 7.637], [0.513, 7.918, 1.071], [6.743, 1.708, 4.244], [1.598, 8.566, 5.006], [2.665, 6.02, 5.367], [10.229, 7.253, 9.328], [9.015, 0.297, 6.165], [0.09, 1.476, 8.315], [9.717, 2.636, 4.533], [4.049, 6.823, 7.776], [3.409, 0.256, 4.583], [10.312, 10.514, 0.39], [1.152, 5.02, 10.283], [10.404, 9.457, 3.752], [8.336, 8.526, 0.318], [4.483, 4.623, 1.914], [6.828, 4.126, 10.748], [4.278, 4.078, 4.926], [0.85, 1.178, 2.876], [9.086, 2.869, 10.028]], "Sn": [[9.166, 9.622, 7.574], [10.437, 2.014, 6.387], [2.663, 7.776, 6.511], [4.77, 0.224, 9.889], [0.453, 8.742, 9.974], [3.369, 5.346, 3.453], [1.431, 10.427, 4.108], [8.486, 3.751, 1.043], [5.076, 8.172, 3.677], [2.632, 5.933, 9.224], [1.164, 4.924, 6.459], [6.536, 0.797, 2.31], [7.844, 3.274, 4.646], [0.637, 3.143, 3.369], [8.518, 6.494, 6.611], [4.286, 2.993, 8.222], [6.918, 0.983, 7.167], [5.41, 5.458, 0.363], [4.464, 10.438, 6.215], [1.497, 0.528, 0.92], [8.408, 6.897, 9.887], [7.454, 6.266, 3.324]]}}, "run_times": ["melt and quench on the learned potential PET-MAD-S 1.6 (101 atoms): 7,443 s on 16 vCPUs (AMD EPYC).", "melt and quench on the learned potential PET-MAD-S 1.6 (101 atoms): 8,531 s on 4 vCPUs (AMD EPYC).", "r²SCAN response to a field in our DFT code, 4 runs (101 atoms): 29 to 32 s each on one H100."]}